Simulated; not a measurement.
{"series": "Rh(C2H4)2(acac)* → Rh(C2H4)(acac)* + C2H4* (acac is acetylacetonate, C5H7O2), on the clean faces of conductors", "what_changes": "the face", "about": "These values are gathered from the members' own records, and the series may have further members that aren't given here. A pair of members is compared in the methods that have both. The methods disagree on it if two put it in opposite orders, each by more than any stated margin, and it's otherwise too close to tell if one is within that margin. Signs are counted likewise. A percentage is null where the mean size is within the margin. Agreement between methods doesn't show that they're right.", "quantities": [{"quantity": "the reaction's energy, in eV", "methods_and_checks": ["Plane-wave PAW DFT. rev-vdW-DF2 made the structures and vibrations, from starts that learned potentials proposed, and r²SCAN+rVV10, optB88-vdW and RPBE are single points on those structures. optB88-vdW is close kin to rev-vdW-DF2, so their agreement shows little, and RPBE has no dispersion, so it binds large fragments too weakly. A star marks what is adsorbed. Each fragment is alone in its cell on a clean face, where a film that grows is crowded and rough. Energies are electronic, with no zero-point energy unless they say so. Against 9 binding energies of H, O and small molecules on Ru, Rh and Ir, derived from measurements, the mean absolute error was 0.33 eV (29% of the mean size) in rev-vdW-DF2, 0.49 (43%) in r²SCAN+rVV10, 0.33 (29%) in optB88-vdW and 0.29 (25%) in RPBE. In rev-vdW-DF2, all of them were too strong. RPBE's error is mostly that of NH₃ and two alkanes, which it binds too weakly or not at all. In rev-vdW-DF2, 7 differences between them of over 0.2 eV (0.61 on average) were 25% off, and 100% had the right sign. So rev-vdW-DF2 missed our pass mark (0.2 eV and 25%, with differences under 50% off and 85% right in sign). Trends between faces are barely tested. No measured case had a halogen, a precursor or a large ligand, or was on Mo or a compound. In all 26 whole reactions that were checked against tabulated enthalpies (of metal halides, carbonyls and RuO₄), all four methods put the way from the gaseous precursor to the film too far uphill, by a mean 1.6 to 1.9 eV a molecule (47% to 57% of the mean size). Their spread doesn't show this error, and how it's shared among the steps is unknown."], "members": [{"member": "Rh(100)", "rev-vdW-DF2": -0.91, "r²SCAN+rVV10": -0.93, "optB88-vdW": -0.92, "RPBE": -1.07}, {"member": "Rh(111)", "note": "Rh(C2H4)2(acac)* is taken as it lands from the gas, with no full bond from its Rh to the slab. A form with one may be much lower, and may be the one in which it lands on another face.", "rev-vdW-DF2": -0.13, "r²SCAN+rVV10": -0.14, "optB88-vdW": -0.09, "RPBE": -0.2}, {"member": "Rh(211)", "rev-vdW-DF2": -1.49, "r²SCAN+rVV10": -1.57, "optB88-vdW": -1.4, "RPBE": -1.4}], "agreement": {"margin": 0.05, "all methods but RPBE": {"on_each_member's_sign": {"agree": 3, "disagree": 0}, "on_each_pair's_order": {"agree": 3, "disagree": 0}}, "all methods": {"on_each_member's_sign": {"agree": 3, "disagree": 0}, "on_each_pair's_order": {"agree": 3, "disagree": 0}}, "r²SCAN+rVV10 against rev-vdW-DF2": {"on_each_member's_sign": {"agree": 3, "disagree": 0}, "on_each_pair's_order": {"agree": 3, "disagree": 0}, "mean_difference": -0.0367, "mean_absolute_difference_as_percent_of_the_mean_size": 4.3, "mean_absolute_difference_in_changes_between_members_as_percent_of_their_mean_size": 5.1}, "optB88-vdW against rev-vdW-DF2": {"on_each_member's_sign": {"agree": 3, "disagree": 0}, "on_each_pair's_order": {"agree": 3, "disagree": 0}, "mean_difference": 0.04, "mean_absolute_difference_as_percent_of_the_mean_size": 5.5, "mean_absolute_difference_in_changes_between_members_as_percent_of_their_mean_size": 7.4}, "RPBE against rev-vdW-DF2": {"on_each_member's_sign": {"agree": 3, "disagree": 0}, "on_each_pair's_order": {"agree": 3, "disagree": 0}, "mean_difference": -0.0467, "mean_absolute_difference_as_percent_of_the_mean_size": 12.6, "mean_absolute_difference_in_changes_between_members_as_percent_of_their_mean_size": 18.4}}}, {"quantity": "the barrier, as the rise from the reactants to the highest of them, the top and the products, in eV", "methods_and_checks": ["Plane-wave PAW DFT. rev-vdW-DF2 made the structures and vibrations, from starts that learned potentials proposed, and r²SCAN+rVV10, optB88-vdW and RPBE are single points on those structures. optB88-vdW is close kin to rev-vdW-DF2, so their agreement shows little, and RPBE has no dispersion, so it binds large fragments too weakly. A star marks what is adsorbed. Each fragment is alone in its cell on a clean face, where a film that grows is crowded and rough. Energies are electronic, with no zero-point energy unless they say so. Against 15 barriers of small molecules on Ru, Rh, Ir and NiAl, derived from measurements (three are those of functionals that match molecular beams, one of them RPBE), the mean absolute error was 0.41 eV (46% of the mean size) in rev-vdW-DF2, 0.50 (55%) in r²SCAN+rVV10, 0.35 (39%) in optB88-vdW and 0.16 (18%) in RPBE. On average rev-vdW-DF2 put the 7 from the gas 0.56 eV (77%) too low, the 5 splittings on the surface 0.29 eV (31%) too low and the 3 recombinations 0.28 eV (22%) too high. In rev-vdW-DF2, 29 differences between them of over 0.2 eV (0.87 on average) were 58% off, and 86% had the right sign. So rev-vdW-DF2 missed our pass mark (0.2 eV and 25%, with differences under 50% off and 85% right in sign). RPBE met it. Trends between faces are barely tested. No measured case had a halogen, a precursor or a large ligand, or was on Mo or a silicide. In all 26 whole reactions that were checked against tabulated enthalpies (of metal halides, carbonyls and RuO₄), all four methods put the way from the gaseous precursor to the film too far uphill, by a mean 1.6 to 1.9 eV a molecule (47% to 57% of the mean size). Their spread doesn't show this error, and how it's shared among the steps is unknown."], "members": [{"member": "Rh(100)", "note": "The reactants are still whole on both sides of this saddle, so it only changes how they're bound.", "rev-vdW-DF2": 0.12, "r²SCAN+rVV10": 0.16, "optB88-vdW": 0.1, "RPBE": 0.14}, {"member": "Rh(111)", "note": "The reactants are still whole on both sides of this saddle, so it only changes how they're bound. Rh(C2H4)2(acac)* is taken as it lands from the gas, with no full bond from its Rh to the slab. A form with one may be much lower, and may be the one in which it lands on another face. On PET-MAD the molecule broke as it landed in 12 of 112 tries, so it probably also has a faster way to split than this one.", "rev-vdW-DF2": 0.38, "r²SCAN+rVV10": 0.44, "optB88-vdW": 0.43, "RPBE": 0.51}, {"member": "Rh(211)", "r²SCAN+rVV10": 0.37, "optB88-vdW": 0.3, "RPBE": 0.38}]}]}